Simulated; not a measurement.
{"material": "amorphous La₀.₆Mg₀.₄O₁.₃ on GaN", "family": "amorphous insulators on GaN and silicon carbide", "design": {"channel": "GaN", "host": "La", "guest": "Mg", "share": 0.4, "nitrogen": 0}, "what": "one cell of amorphous La₀.₆Mg₀.₄O₁.₃", "formula": "La26Mg17O56", "method": "Quenched from the melt with the learned potential PET-MAD, which also gave the vibrations, and relaxed with its cell in r²SCAN (our DFT code). The gap with vibrations is from one snapshot, so its difference from the gap at rest is noisy. A gap is at Γ. It passes over one filled level for every 20 anions, and up to as many empty ones that are spread over fewer than ten atoms. The optical permittivity is from r²SCAN in VASP.", "check_against_measurements": {"summary": "Barriers for holes were compared with 18 photoemission values from three groups, mostly of simple oxides on GaN. A change of insulator within one group's values was 0.63 eV off, against 1.03 eV for predicting no change, but among the metal oxides alone it was hardly better than predicting no change. Barriers for electrons failed the same check (1.6 eV off, no better than no change), and oxynitrides, the interface's own dipole and the other properties are unchecked.", "properties": {"barrier for holes": {"bar": "missed, with an error in a change of 0.63 eV, where 0.5 was allowed and predicting no change gives 1.03", "least_change_taken_as_resolved": "0.65 eV"}}, "failed": {"barrier for electrons": "an error in a change of 1.63 eV, against a bar of 0.50 and 1.60 for predicting no change"}}, "known_limit": "Against 12 measured cases on GaN and SiC, ten of this method's conduction edges were within about 0.8 eV, as often high as low. MgO's was about 3 eV too low, and that of an oxide of Al and Ti 1.5 eV too high. So a change in the barrier for electrons between insulators was no better than predicting none.", "caveats": ["By our own rule, a cell is partly crystallised if its cations' strongest Bragg peak is over half a perfect crystal's. Glassy ones have 0.15 to 0.4 of it, and some lie between.", "The hybrid's gaps of these glasses can miss those of real films by about 2 eV either way. Silica's is 9.9 eV against a measured 8.9 (Afanas'ev and Stesmans, 2000), and MgO's barriers on GaN are 2.3 eV for holes and 0.1 for electrons, against a measured 1.2 and 2.8 (Supardan and colleagues, 2019)."], "quench_ps": 14.7, "partly_crystallised": false, "density_g_cm3": 5.359, "optical_permittivity_zz": 3.885, "gap_ev": {"r2scan": 3.755, "hse06": 4.768, "dielectric_dependent_pbe0": 5.569, "dielectric_dependent_pbe0_with_vibrations": 5.336}, "cations": {"La": {"anions_around": 6.615, "median_bond_angstrom": 2.486}, "Mg": {"anions_around": 4.412, "median_bond_angstrom": 2.0}}, "largest_force_left_ev_angstrom": 0.029, "structure_from_learned_potential": {"lattice_angstrom": [[11.509, 0.0, 0.0], [0.0, 11.509, 0.0], [0.0, 0.0, 11.509]], "sites_fractional": [["La", 0.6794, 0.1319, 0.2672], ["O", 0.2809, 0.4252, 0.1856], ["O", 0.8854, 0.1054, 0.2834], ["Mg", 0.7746, 0.6223, 0.2898], ["La", 0.4213, 0.861, 0.82], ["La", 0.9329, 0.301, 0.2649], ["Mg", 0.8643, 0.0518, 0.6916], ["La", 0.1472, 0.5482, 0.265], ["O", 0.7637, 0.7841, 0.2396], ["O", 0.448, 0.5264, 0.7255], ["O", 0.9513, 0.6407, 0.2947], ["La", 0.5993, 0.6039, 0.6146], ["O", 0.1194, 0.2102, 0.2171], ["Mg", 0.3869, 0.9578, 0.3519], ["O", 0.4788, 0.0477, 0.7108], ["Mg", 0.2729, 0.4559, 0.7723], ["La", 0.5883, 0.4439, 0.3436], ["O", 0.5444, 0.2972, 0.1833], ["La", 0.3755, 0.1493, 0.5547], ["Mg", 0.8805, 0.5226, 0.0805], ["O", 0.5918, 0.4364, 0.969], ["O", 0.7262, 0.1964, 0.7549], ["Mg", 0.6144, 0.0799, 0.8197], ["O", 0.1143, 0.677, 0.0924], ["Mg", 0.1687, 0.9734, 0.6136], ["La", 0.2548, 0.8238, 0.1155], ["Mg", 0.46, 0.3177, 0.0298], ["O", 0.8802, 0.0288, 0.8622], ["La", 0.2902, 0.6811, 0.6169], ["La", 0.6241, 0.7578, 0.0833], ["La", 0.878, 0.2291, 0.9183], ["O", 0.0809, 0.1826, 0.9245], ["Mg", 0.7144, 0.5432, 0.9005], ["O", 0.5156, 0.1901, 0.9149], ["La", 0.4344, 0.5821, 0.9319], ["La", 0.1634, 0.3401, 0.0294], ["O", 0.0204, 0.4405, 0.1295], ["La", 0.2997, 0.1789, 0.8438], ["O", 0.7361, 0.2969, 0.3703], ["O", 0.7365, 0.5677, 0.4494], ["La", 0.3173, 0.2392, 0.2646], ["O", 0.9305, 0.4071, 0.6157], ["O", 0.6155, 0.6815, 0.8765], ["O", 0.7923, 0.2405, 0.0928], ["O", 0.9929, 0.8047, 0.8584], ["Mg", 0.3831, 0.4259, 0.5552], ["La", 0.0704, 0.6183, 0.8976], ["O", 0.4424, 0.5701, 0.4689], ["O", 0.7121, 0.9829, 0.4142], ["O", 0.1139, 0.4287, 0.8374], ["Mg", 0.8858, 0.4873, 0.7532], ["Mg", 0.1719, 0.8307, 0.4021], ["La", 0.7894, 0.8334, 0.8444], ["O", 0.9408, 0.6419, 0.7049], ["O", 0.4231, 0.7741, 0.0175], ["La", 0.7645, 0.3008, 0.5701], ["La", 0.1107, 0.3215, 0.5771], ["O", 0.8637, 0.456, 0.9205], ["O", 0.7126, 0.4794, 0.7336], ["O", 0.2694, 0.9554, 0.4785], ["O", 0.2106, 0.8489, 0.7231], ["O", 0.4864, 0.7769, 0.6479], ["O", 0.9029, 0.1565, 0.5586], ["O", 0.3599, 0.306, 0.695], ["O", 0.5577, 0.3705, 0.5517], ["O", 0.2987, 0.0008, 0.212], ["La", 0.9508, 0.7979, 0.1596], ["O", 0.2747, 0.731, 0.3034], ["La", 0.46, 0.0422, 0.0591], ["La", 0.9123, 0.9888, 0.4388], ["O", 0.7613, 0.4795, 0.1945], ["La", 0.5515, 0.3447, 0.772], ["O", 0.3318, 0.2062, 0.061], ["La", 0.58, 0.9388, 0.5613], ["O", 0.2941, 0.3051, 0.4579], ["O", 0.7414, 0.9295, 0.6761], ["O", 0.8227, 0.6786, 0.0172], ["Mg", 0.6807, 0.3665, 0.0985], ["O", 0.4744, 0.1033, 0.3849], ["O", 0.9991, 0.9475, 0.6352], ["Mg", 0.1132, 0.0407, 0.2075], ["O", 0.2651, 0.6323, 0.8304], ["O", 0.5016, 0.8369, 0.3957], ["O", 0.5997, 0.9379, 0.915], ["O", 0.1054, 0.7291, 0.5246], ["Mg", 0.6437, 0.8679, 0.3144], ["O", 0.5599, 0.6325, 0.2349], ["O", 0.0449, 0.4214, 0.4031], ["La", 0.0858, 0.9796, 0.8781], ["O", 0.0846, 0.9371, 0.0736], ["O", 0.5925, 0.952, 0.1774], ["La", 0.9503, 0.5836, 0.4993], ["O", 0.1979, 0.1296, 0.6683], ["O", 0.0561, 0.9094, 0.3094], ["Mg", 0.0365, 0.788, 0.6812], ["O", 0.3516, 0.3936, 0.9181], ["O", 0.3076, 0.9877, 0.9278], ["Mg", 0.4387, 0.6881, 0.344], ["O", 0.2245, 0.4907, 0.6084]]}, "structure_after_r2scan": {"lattice_angstrom": [[11.045, 0.331, 0.139], [0.331, 11.715, 0.399], [0.139, 0.399, 11.809]], "sites_fractional": [["La", 0.6885, 0.1269, 0.2667], ["O", 0.281, 0.4265, 0.141], ["O", 0.8998, 0.1123, 0.2942], ["Mg", 0.7995, 0.5821, 0.3158], ["La", 0.4244, 0.8098, 0.8446], ["La", 0.9279, 0.3096, 0.2664], ["Mg", 0.8667, 0.0783, 0.6944], ["La", 0.1518, 0.5324, 0.2692], ["O", 0.7433, 0.7335, 0.2591], ["O", 0.409, 0.5423, 0.6905], ["O", 0.9674, 0.634, 0.3268], ["La", 0.5957, 0.6052, 0.5917], ["O", 0.1124, 0.2088, 0.1953], ["Mg", 0.3919, 0.9463, 0.3609], ["O", 0.4927, 0.0885, 0.6859], ["Mg", 0.2628, 0.4641, 0.7596], ["La", 0.5405, 0.416, 0.3421], ["O", 0.5316, 0.2843, 0.1759], ["La", 0.3989, 0.1899, 0.5357], ["Mg", 0.8752, 0.5248, 0.0663], ["O", 0.5875, 0.4156, 0.9674], ["O", 0.7308, 0.2136, 0.734], ["Mg", 0.6337, 0.0739, 0.7924], ["O", 0.1112, 0.6899, 0.1302], ["Mg", 0.1905, 0.9647, 0.6209], ["La", 0.253, 0.8384, 0.1248], ["Mg", 0.4708, 0.2853, 0.0088], ["O", 0.8611, 0.0474, 0.8644], ["La", 0.2971, 0.7054, 0.5808], ["La", 0.6368, 0.7081, 0.0975], ["La", 0.8437, 0.2396, 0.9096], ["O", 0.0634, 0.2048, 0.8928], ["Mg", 0.6908, 0.5219, 0.8749], ["O", 0.5343, 0.1741, 0.9007], ["La", 0.405, 0.5349, 0.029], ["La", 0.151, 0.3352, 0.0118], ["O", 0.0223, 0.4521, 0.1294], ["La", 0.3203, 0.1556, 0.8241], ["O", 0.72, 0.2948, 0.3665], ["O", 0.7547, 0.534, 0.4708], ["La", 0.3192, 0.2056, 0.2351], ["O", 0.9483, 0.4078, 0.6541], ["O", 0.6199, 0.6734, 0.9005], ["O", 0.7954, 0.2448, 0.1011], ["O", 0.9941, 0.8222, 0.8574], ["Mg", 0.3578, 0.449, 0.5447], ["La", 0.0834, 0.661, 0.9401], ["O", 0.4484, 0.571, 0.4544], ["O", 0.7321, 0.9574, 0.4144], ["O", 0.1135, 0.4903, 0.8505], ["Mg", 0.9483, 0.5009, 0.784], ["Mg", 0.1591, 0.8298, 0.3969], ["La", 0.7829, 0.822, 0.8378], ["O", 0.9203, 0.6635, 0.7172], ["O", 0.4552, 0.8126, 0.0623], ["La", 0.772, 0.3329, 0.5629], ["La", 0.0989, 0.298, 0.5781], ["O", 0.8516, 0.4585, 0.9207], ["O", 0.6796, 0.4729, 0.7222], ["O", 0.2699, 0.9193, 0.4805], ["O", 0.2232, 0.817, 0.7202], ["O", 0.5063, 0.7814, 0.6536], ["O", 0.9249, 0.178, 0.5541], ["O", 0.3109, 0.3256, 0.6724], ["O", 0.5391, 0.3531, 0.5528], ["O", 0.3315, 0.9954, 0.2122], ["La", 0.9376, 0.7942, 0.1894], ["O", 0.265, 0.7256, 0.3136], ["La", 0.4937, 0.0094, 0.0457], ["La", 0.9251, 0.9939, 0.4638], ["O", 0.7536, 0.4894, 0.1863], ["La", 0.5294, 0.3483, 0.7582], ["O", 0.3328, 0.1902, 0.0446], ["La", 0.582, 0.9415, 0.5611], ["O", 0.3398, 0.3433, 0.4027], ["O", 0.743, 0.9623, 0.6744], ["O", 0.8569, 0.6948, 0.031], ["Mg", 0.6748, 0.3698, 0.108], ["O", 0.4834, 0.0832, 0.3916], ["O", 0.0122, 0.9676, 0.6551], ["Mg", 0.044, 0.0555, 0.2025], ["O", 0.2909, 0.6859, 0.9496], ["O", 0.5099, 0.8163, 0.3887], ["O", 0.6013, 0.9269, 0.8869], ["O", 0.0782, 0.762, 0.5313], ["Mg", 0.6552, 0.8627, 0.3118], ["O", 0.497, 0.5854, 0.2034], ["O", 0.0358, 0.3972, 0.4062], ["La", 0.0689, 0.997, 0.8855], ["O", 0.0615, 0.9483, 0.0783], ["O", 0.6478, 0.9601, 0.171], ["La", 0.9818, 0.5875, 0.5286], ["O", 0.2236, 0.1193, 0.6502], ["O", 0.0424, 0.9169, 0.3107], ["Mg", 0.0355, 0.7988, 0.6917], ["O", 0.3511, 0.3812, 0.8986], ["O", 0.3062, 0.9743, 0.9123], ["Mg", 0.4369, 0.6843, 0.327], ["O", 0.1897, 0.5253, 0.5753]]}, "run_times": ["r²SCAN and HSE06 on the channel's crystal in our DFT code (4 atoms): 11 s on 16 vCPUs (Intel Xeon).", "melt, quench and vibrations of the glass with PET-MAD, 6 runs (99 atoms): 1,630 to 2,164 s each on 4 vCPUs (AMD EPYC).", "r²SCAN relaxation of the glass in our DFT code, 6 runs (99 atoms): 138 to 864 s each on 16 vCPUs (AMD EPYC, Intel Xeon).", "levels of the glass in our DFT code, once with HSE06 and twice with dielectric-dependent PBE0, 6 runs (99 atoms): 284 to 482 s each on 16 vCPUs (AMD EPYC, Intel Xeon).", "melt and quench of the insulator on the channel with PET-MAD, 10 runs (285 atoms): 633 to 2,396 s each on 16 vCPUs (AMD EPYC, Intel Xeon).", "r²SCAN relaxation of the stack in our DFT code, 10 runs (375 atoms): 370 to 866 s each on 16 vCPUs (AMD EPYC, Intel Xeon)."]}